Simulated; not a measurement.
{"formula": "CsRbBeCl4", "space_group": "P2_1/m", "property": "effective masses", "method": {"name": "r²SCAN+rVV10 without spin–orbit coupling or phonons, as the bare bands' conductivity masses, averaged over each edge's carriers at 300 K", "program": "The DFT code and BoltzTraP2 26.3.1", "known_error": "In our tests against HSE06 with spin–orbit coupling, r²SCAN's mean masses were 8% off for the electrons of 12 semiconductors and 13% off for the holes of nine, which were mostly too light."}, "notes": ["A carrier's mass is the harmonic mean over directions.", "The distance to the next band is the least at one k-point, among the states within 0.1 eV of the edge.", "Values are capped at 50 mₑ. A heavier mass is only rough, and the interpolation's noise can make it far too light.", "Coordinates of k are in the reciprocal axes of the conventional cell.", "The remaining notes are on the crystal's structure and ground state.", "The gap of a halide in r²SCAN+rVV10 is typically 25 to 35% too narrow, by our tests."], "structure": {"cell": {"a": 6.43, "b": 6.908, "c": 9.626, "beta": 111.25}, "sites": [["Cs", "2e", 0.1297, 0.25, 0.3916], ["Rb", "2e", 0.2955, 0.25, 0.9754], ["Be", "2e", 0.6506, 0.25, 0.7741], ["Cl", "2e", 0.8158, 0.25, 0.0038], ["Cl", "2e", 0.8708, 0.25, 0.6687], ["Cl", "4f", 0.4573, 0.0099, 0.7206]], "relaxed_in": "r²SCAN+rVV10", "starting_structure": "a calculated one from the Alexandria database"}, "values": {"electron_mass_mₑ": 0.41, "electron_masses_by_direction_mₑ": {"along [10−1]": 0.41, "along b": 0.41, "at 25° from [101]": 0.43}, "electron_density_of_states_mass_mₑ": 0.41, "effective_density_of_conduction_states_at_300_K_per_cm3": 6.6e+18, "conduction_bottom_at": "Γ", "distance_to_the_next_conduction_band_eV": 0.95, "hole_mass_mₑ": 2.6, "hole_masses_by_direction_mₑ": {"along b": 1.0, "along a": 7.2, "normal to the ab plane": "over 50"}, "hole_density_of_states_mass_mₑ": 5.7, "effective_density_of_valence_states_at_300_K_per_cm3": 3.4e+20, "valence_top_at": "zone-boundary point k = (0.5, 0, −0.5)", "distance_to_the_next_valence_band_eV": 0.0}, "ground_state": {"method": "r²SCAN+rVV10", "program": "dft", "energy_above_hull_meV_per_atom": 6, "magnetic_order": "none"}, "notes_on_the_results": {"notes": ["Holes, whose edge lies at the zone-boundary point k = (0.5, 0, −0.5): 1.01 mₑ along b, 7.23 along a and 57 normal to the ab plane, with a harmonic mean of 2.62. Their density-of-states mass, with all bands and valleys, is 5.70 mₑ. At the edge's own wavevector, the next band lies 0.04 eV lower. Among the states within 0.1 eV of the edge, that vertical distance falls to zero."]}, "run_times": {"this_property": ["r²SCAN+rVV10 single point with band energies, 5 runs (14 atoms, 24 k-points): from 7 s (bands at 48 k-points) to 17 s (bands at 259 k-points) on 16 vCPUs, summing to 53 s.", "r²SCAN+rVV10 single point with band energies (14 atoms, 24 k-points, bands at 1 k-point): 6 s on 4 vCPUs (AMD EPYC).", "BoltzTraP2, band interpolation and Boltzmann transport (14 atoms, 10 bands, 551 irreducible k-points): 8 s on 4 vCPUs (Intel Xeon).", "Together these used 15 vCPU-minutes."]}}